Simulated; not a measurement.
{"material": "amorphous SiO₂/largely crystalline HfO₂ with an oxide layer of Dy, at 10.9×10¹⁴ cations/cm²", "family": "thinner and thicker dipole layers between amorphous silica and largely crystalline hafnia", "design": {"dopant": "Dy", "codopant": null, "share": 50, "cations": 12}, "added_cations_1e14_per_cm2": {"Dy": 10.88}, "method": "Learned potentials made this structure. NEP89 quenched the two films, and PET-MAD relaxed them, and then, with every mass set to 25 u, melted the middle of the stack at 5000 K, held it at 3200 K for 4.5 ps, cooled it to 1400 K in 9 ps and then to 100 K, and relaxed it. r²SCAN in our DFT code at 500 eV (PAW, Γ point, dipole correction) then relaxed it for up to 12 steps, towards 0.12 eV/Å. Atoms tagged 0 stayed where the potentials put them, and those tagged 2 moved as one body. The undoped stacks' and crystalline oxides' values were calculated beforehand in our DFT code, with the same PAW files. A threshold shift is the vacuum step of a blank, which is the same stack with a layer of HfO₂, less this stack's. The learned potential is poor for open 4f shells, so it melted Y in place of Dy, and only the DFT relaxation tells the two apart. There Dy is trivalent, with its 4f electrons held in the core, so their levels are left out of the gap. The blank's layer has as many cations as this one. What HSE06 adds to the blank is taken from a blank with eight. No cell was tested for whether bonds still join the silica to the hafnia.", "check_against_measurements": {"summary": "At these doses this method failed its check, on La, Al and Y. With 4 cations their shifts from the blank were 0.165 V off (root mean square), where predicting no shift gives 0.166, and with 12 they were 0.37 V off, against 0.29. From the stack with no layer, which wasn't the check's zero, they were 0.05 and 0.20 V off. At both doses the three came out in the measured order, and differences between them were 0.04 and 0.31 V off, against 0.26 and 0.47 for predicting none. The measured values were interpolated or scaled from other doses. The other elements, and the gap, thickness and energy, are unchecked.", "properties": {}}, "limits": "There is no silicon channel, gate metal or fixed charge, and the layer was put at the interface by hand. The potentials have no explicit long-range electrostatics. PET-MAD's energies favour large dipoles more than r²SCAN's do, so it probably exaggerates differences between layers. The slab's free faces can set its gap. The melt's height is fixed by an assumed volume for each oxide, which the added thickness mostly repeats.", "caution": "Some of these results are doubtful; see the notes after them.", "zero_of_the_shifts": "The blank only adds HfO₂ to HfO₂, which should shift nothing, yet its vacuum step lies 0.41 ± 0.05 V from that of the stack with no layer, for an unknown cause. So the zero of these shifts is unsure by about that much, and those from the blank were mostly more negative than the measured ones.", "cells": 127, "threshold_shift_V": {"mean": -0.648, "standard_error": 0.07}, "added_thickness_angstrom": {"mean": 3.798, "standard_error": 0.022}, "slab_gap_r2SCAN_plus_HSE06_opening_eV": {"mean": 4.933, "standard_error": 0.046}, "energy_per_cation_from_crystalline_oxide_eV": {"mean": 0.009, "standard_error": 0.023}, "single_cells_shifts_V": [-1.11, -0.18, 1.07, 1.12, -0.58, -0.63, -0.46, 0.69, -0.61, -0.24, -0.53, -0.71, -0.54, -0.21, -0.8, -1.77, 0.52, -1.13, -0.66, -1.61, 0.33, -0.64, 0.31, -1.0, -0.01, -1.09, -1.3, -1.86, -2.94, -0.94, -1.71, 0.91, -0.39, -2.04, -0.45, -2.22, -1.56, -0.89, -0.59, -0.6, -1.09, -1.25, 0.13, -0.85, -0.49, -1.87, -0.02, -1.05, -1.12, -0.21, -0.21, -0.85, -1.11, -0.37, -0.52, -1.0, -0.02, 0.92, -1.13, -0.83, -1.06, 0.54, -0.94, -1.63, -1.07, -1.27, -1.82, 0.08, -1.18, -1.28, -0.74, -0.22, -1.56, -1.47, 0.24, -0.4, -0.69, -0.04, -0.09, -0.69, -1.0, 0.45, -0.92, -0.87, 1.11, 0.62, -1.06, -0.15, -1.91, -0.7, -0.72, -1.4, -1.48, 0.57, -0.2, -0.89, -1.25, -2.01, 0.4, 0.59, -1.82, -0.75, -1.76, 0.55, -2.2, -0.71, -0.98, -0.3, 0.03, -1.05, -0.42, -0.23, -0.17, 0.14, -0.35, 0.67, -0.86, 0.44, -0.62, -0.46, -1.42, -1.25, 0.42, -0.46, -0.87, -0.2, -1.43], "report": "Means over 127 cells, each ± its standard error. Learned potentials melted, quenched and relaxed them, and r²SCAN relaxed their middles further.\nLeft out: 1 because an atom of the melt reached an outer face.\nThreshold shift from the blank: −0.65 ± 0.07 V. Single cells scatter by 0.79 V, with quartiles of −1.12, −0.69 and −0.19 V.\nThat is a dipole of −0.16 ± 0.02 D for each added cation, counted positive where the hafnia's side is positive.\nFrom the stack with no layer, the shift would be −0.24 ± 0.07 V. At this dose that zero came nearer the measurements, on the three elements that were compared.\nFormal ionic charges on the same atoms, with no electronic screening, would give −0.84 ± 0.34 V from the blank.\nIn 4 of the cells, HSE06 at fixed atoms moves the shift by +0.00 ± 0.02 V. That isn't included.\nMeasured with Dy alone, in other stacks: about −0.25 V from a 1 nm cap, of which an unknown share reached the interface (Van Elshocht et al., Journal of Vacuum Science and Technology B 27, 209, 2009).\nDy: effective coordination number 5.3, with Dy–O bonds of 2.26 Å. Of its oxygens, 44% also bind Si and 50% Hf. Its depths have a standard deviation of 2.2 Å.\nAgainst the stack with no layer, Si–O–Si bridges change by −3.4 ± 0.2 a cell, and oxygens on just one Si by +6.9 ± 0.4. Against the blank, whose HfO₂ itself opens about two bridges, they change by −1.1 ± 0.2 and +2.1 ± 0.4.\nThickness added to the stack with no layer: +3.80 ± 0.02 Å. The melt was held 4.06 Å taller, by an assumed 37.3 Å³ for each added cation with its oxygen, so this thickness mostly repeats an input.\nGap of the whole slab: 4.93 ± 0.05 eV, against 5.10 in the blank. It is r²SCAN's mean of 3.91 eV, plus the 1.02 eV that HSE06 adds in 4 of the cells.\nIn r²SCAN the highest filled state lies 95% on O, with 23% in the two unmelted outer layers. In r²SCAN the lowest empty state lies 51% on O, 33% on Hf, 10% on Dy, 6% on Si, with 52% in the two unmelted outer layers. A state's shares are as our DFT code divides it among the atoms, and another division would give other shares.\nEnergy to take in a cation from Dy₂O₃ (space group 206, relaxed in r²SCAN in VASP): +0.01 ± 0.02 eV. It includes what the fast quench leaves in the glass.\nThe learned potential is poor for open 4f shells, so it melted Y in place of Dy, and only the DFT relaxation tells the two apart. There Dy is trivalent, with its 4f electrons held in the core, so their levels are left out of the gap.\nThe blank's layer has as many cations as this one. What HSE06 adds to the blank is taken from a blank with eight. No cell was tested for whether bonds still join the silica to the hafnia.\nr²SCAN's root mean square force on the melted atoms was 0.19 eV/Å before it relaxed them. The largest force left in a cell has a median of 0.11 eV/Å, and is at most 2.00.", "notes_on_the_results": {"known_limit": "Where our DFT code holds a lanthanide's 4f shell in the core, it uses pslibrary's PAW files with an added f projector. That projector was set by agreement with VASP, so a repeat in VASP isn't wholly independent. "}, "run_times": ["melt and quench of 2 cells with the learned potential PET-MAD, 64 runs (174 atoms): 2,479 to 5,408 s each on 4 vCPUs (AMD EPYC, Intel Xeon).", "r²SCAN relaxation in our DFT code, 127 runs (174 atoms): 151 to 1,354 s each on 16 vCPUs (AMD EPYC, Intel Xeon).", "HSE06 single point in our DFT code, 4 runs (174 atoms): 646 to 1,273 s each on 16 vCPUs (AMD EPYC, Intel Xeon)."]}